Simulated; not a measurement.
{"formula": "In2MoO6", "space_group": "P4_2/mnm", "property": "point defect", "of": {"defect": "C on O's site", "site": ["O", "8j", 0.3118, 0.3118, 0.3505]}, "method": {"name": "r²SCAN supercell at one k-point, searched from several starting structures in PBEsol, corrected for its size, and set against HSE06's band edges", "program": "VASP 6.6.1, with our DFT code for the band edges and the permittivity, and pydefect 0.10.1 for the correction", "known_error": "Twenty-four acceptors' levels were 0.26 eV from measured ones on average, and mostly too deep; formation energies were 0.5 eV off for Schottky and Frenkel pairs, nearly all in halides, and a like calculation of neutral oxygen vacancies was 0.8 eV off."}, "notes": ["The remaining notes are on the crystal's structure and ground state.", "The gap in r²SCAN is typically 20 to 30% too narrow, by our tests."], "caution": "Some of these results are doubtful; see the notes after them.", "values": {"stable_charges": null, "transition_levels": null, "formation_energy_with_fermi_level_at_valence_band_top_eV": null, "formation_energy_with_fermi_level_in_mid_gap_eV": null}, "structure": {"cell": {"a": 4.815, "c": 9.549}, "sites": [["In", "4e", 0, 0, 0.3354], ["Mo", "2a", 0, 0, 0], ["O", "4f", 0.2827, 0.2827, 0], ["O", "8j", 0.3118, 0.3118, 0.3505]], "relaxed_in": "r²SCAN", "starting_structure": "a calculated one from the Alexandria database"}, "ground_state": {"method": "r²SCAN", "program": "our DFT code", "energy_above_hull_meV_per_atom": 79, "magnetic_order": "none"}, "notes_on_the_results": {"notes": ["Charges from +4 to −2 were calculated, in a supercell of 72 atoms whose images lie 9.6 Å apart. There, at one mean-value k-point, away from Γ, VASP relaxed 22 defect structures with PBEsol, and then, with r²SCAN, the best at each charge that the defect held. A relaxation stops, often at its first step in the second functional, once it is predicted to gain under 4 meV more in the first or 8 meV in the second, and that gain is counted. One that runs out of steps may have up to 50 meV left. The size correction (after Kumagai and Oba) uses a static permittivity of 38 to 40 by axis. Of two sites it is on the one that is lowest at a charge of −2, by 0.52 eV in PBEsol. Its other charges were started only there, and on another site its levels may differ.", "The band edges are HSE06's, by our DFT code, 2.3 eV apart. Aligned by the mean electrostatic potential, HSE06's valence-band top lies 0.74 eV below r²SCAN's, and its conduction-band bottom 0.24 eV above r²SCAN's, whose gap is 1.33 eV with the supercell's settings. Unless it is said below, a deep level stays put while those edges move, so its depth changes by that edge's shift.", "The defect's levels aren't settled, since at a charge of +4 the whole cell rearranged. Started from the same rearrangement, the perfect supercell gains nothing that matters in PBEsol, so the rearrangement is the defect's own, and reaches too far for this cell.", "The study goes on without counting those runs of the defect, so none of the numbers below is settled. As the Fermi level rises through the gap, the defect's charge goes from +4 to +3, then +2, then +1, then 0. (+4/+3) lies 1.78 eV above the valence-band top and 0.54 eV below the conduction-band bottom: its electron traps itself on a single Mo (one with 5 O neighbours). That comes from the closed shell's own orbital, counted from the band edge, which avoids the self-interaction that spreads such a carrier. This level moves with that edge, so HSE06's shift is no part of its depth. (+3/+2) isn't settled: at a charge of +2, a further electron may well be held like the one before it, but this method can't show by how much. (+2/+1) isn't settled: at a charge of +2, a further electron may well be held like the one before it, but this method can't show by how much. (+1/0) isn't settled: at a charge of +1, a further electron may well be held like the one before it, but this method can't show by how much. It isn't known whether the defect can turn negative.", "At a charge of +4, it has 2 O at 1.27 to 1.30 Å and 1 Mo at 2.12 Å, where O had 1 Mo at 1.92 Å and 2 In at 2.13 to 2.19 Å (of which 2 In are now 2.98 to 3.54 Å away), and lies 1.6 Å off the site, and one O atom has moved 0.9 Å towards the defect's site. At a charge of +3 the defect has the trapped electron. 62% of its orbital is on one Mo, with 7% on one O nearby. The Mo's 5 bonds to O, of 1.77 to 2.38 Å, change by between −0.02 and +0.11 Å.", "Formation energy, not settled: −1.15 eV with the Fermi level in mid-gap (−5.78 eV at the valence-band top and 2.86 eV or less at the conduction-band bottom), under the conditions of growth that favour the defect most, with chemical potentials, counted from the elements at 0 K, of 0.00 eV for C and −2.17 eV for O, in equilibrium with elemental C, solid In₂O₃ from the Materials Project, solid In₂Mo₃O₁₂ from the Materials Project and solid MoO₂ from the Materials Project. Where the energy is below zero, the defect would form until it had moved the Fermi level. These energies put the crystal 79 meV per atom above its competing phases of other formulas, so it is taken as level with them, which narrows the chemical potentials' range or fixes them.", "At a charge of +3 the defect can capture a hole from the valence-band top, which frees 1.78 eV. Its luminescence isn't settled, since its levels aren't, so these numbers are only for information. The atoms then move, by 2.3 amu^½ Å in mass-weighted distance, and give 0.77 eV to phonons, so the emission peaks at 1.00 eV. Of that relaxation, 0.24 eV is the correction for the cell's size, mostly for the ions' polarisation beyond it. The motion and its forces are only those within the cell. By the forces that set off that motion, the phonons' mean energy is 77 meV, and so the Huang–Rhys factor is 10. That makes the band 0.57 eV wide at half its height in the cold, and 0.60 eV at 300 K. The two states' parabolas cross 0.33 eV up, which is the classical barrier to capture without light. Any error in HSE06's gap passes into these energies.", "At a charge of +4 at least one starting structure didn't settle, or rearranged the whole cell, and is left out.", "These further numbers aren't settled. Another state at a charge of +4 isn't counted, since the whole cell rearranged. If it is counted, then by r²SCAN's own states, at +4, +3, +2, 0, −1 and −2, without the trapped one, (+3/+2) lies 1.27 eV inside the conduction band, and the uncounted state at a charge of +4 misses being stable by 0.03 eV.", "No charge more positive than +4 was calculated, though it may reach one, so a level may be missing, and the formation energy too high. Only the nearest neighbours are listed, so longer bonds may be left out."]}, "run_times": {"this_property": ["Our DFT code, r²SCAN single point (18 atoms, 75 k-points): 8 s on 4 vCPUs (Intel Xeon 6975P-C).", "Our DFT code, HSE06 single point (18 atoms, 64 k-points): 39 s on 16 vCPUs (AMD EPYC).", "Our DFT code, r²SCAN single point with band energies (18 atoms, 108 k-points, bands at 4 k-points): 12 s on 4 vCPUs (AMD EPYC).", "Our DFT code, r²SCAN DFPT Γ-point phonons, permittivity and Born charges with their ground state (18 atoms, 100 k-points, further k-points of its own for the field's response): 76 s on 16 vCPUs (AMD EPYC).", "pydefect, finite-size charge corrections, 29 runs: 2 to 7 s each on 4 vCPUs, summing to 86 s.", "Its runs, timed or not, include those on the perfect crystal, and any on an element, but not those behind its hull of competing phases."]}}